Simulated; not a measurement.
{"formula": "Cu3SbSe3", "space_group": "Pnma", "property": "relaxed structure and ground state", "method": {"name": "rVV10", "program": "VASP 6.6.1", "in_general": "The crystal is relaxed with density functional theory in VASP, a plane-wave PAW code, using rVV10, a nonlocal van der Waals functional, with spin. DFT starts from a learned potential's guess (PET-MAD or PET-OMat) where that lies near the starting structure, and from the starting structure too where the guess goes far. A few collinear magnetic orders are tried wherever a moment survives, and the relaxation keeps the starting symmetry unless such an order lowers it. All this is at 0 K, for perfectly ordered crystals, without zero-point energy, spin–orbit coupling or a Hubbard U. VASP gives the energies, forces and stresses, and our own optimiser moves the atoms and the cell, with the stress corrected for the finite cutoff."}, "values": {"volume_Å3_per_atom": 21.79, "density_g_per_cm3": 5.98, "formation_energy_eV_per_atom": -0.098, "band_gap_eV": 0.49, "least_direct_gap_eV": 0.58, "magnetic_order": "none"}, "structure": {"cell": {"a": 8.025, "b": 10.577, "c": 7.187}, "sites": [["Cu", "4c", 0.1613, 0.25, 0.0708], ["Cu", "8d", 0.0988, 0.0457, 0.2738], ["Sb", "4c", 0.2392, 0.25, 0.5913], ["Se", "4c", -0.0188, 0.25, 0.3601], ["Se", "8d", 0.1515, 0.0688, 0.84]], "relaxed_in": "rVV10", "starting_structure": "a measured one from the Crystallography Open Database", "before_relaxation": {"space_group": "Pnma", "cell": {"a": 7.986, "b": 10.614, "c": 6.837}, "sites": [["Cu", "4c", 0.1912, 0.25, 0.0691], ["Cu", "8d", 0.0913, 0.0427, 0.2554], ["Sb", "4c", 0.2511, 0.25, 0.6115], ["Se", "4c", 0.006, 0.25, 0.3643], ["Se", "8d", 0.1611, 0.0658, 0.8447]]}}, "measured": ["Measured at an unlisted temperature: a = 7.986 Å, b = 10.614 Å and c = 6.837 Å (Pfitzner, Zeitschrift für anorganische und allgemeine Chemie 621, 685, 1995; COD 1536567). The relaxed volume is 5.3% larger. In the measured cell, the relaxed fractional coordinates put every atom within 0.24 Å of its measured place. One Sb atom's nearest Cu in the measured crystal lies at 3.16 Å, and in the relaxed one those two lie 3.50 Å apart. Either the calculation or the measurement may be at fault, since published coordinates are often much less sure than the cell."], "notes_on_the_results": {"notes": ["Relaxed Cu₃SbSe₃: space group Pnma, 28 atoms in the primitive cell, 21.79 Å³ per atom, 5.98 g/cm³", "Neighbours: Cu1 has 4 Se (1 at 2.53, 2 at 2.54 and 1 at 2.62 Å) and 2 Cu at 2.66 Å [CuSe₄ tetrahedron, angles 98 to 121°]. Cu2 has 4 Se (3 at 2.39 to 2.48 and 1 at 3.16 Å), 1 Cu at 2.66 Å and 1 Sb at 3.34 Å [CuSe₄, with angles of 80 to 136°]. Sb has 3 Se (1 at 2.65 and 2 at 2.71 Å) and 2 Cu at 3.34 Å [SbSe₃, with angles of 90 and 102°]. Se1 has 4 Cu (2 at 2.44, 1 at 2.53 and 1 at 2.62 Å) and 1 Sb at 2.65 Å. Se2 has 4 Cu (3 at 2.39 to 2.54 and 1 at 3.16 Å) and 1 Sb at 2.71 Å.", "DFT ends in this structure both from the starting structure and from a learned potential's guess.", "Formation energy: −0.098 eV per atom, from fcc Cu (space group Fm-3m), rhombohedral Sb (space group R-3m) and trigonal Se (space group P3_121).", "Magnetism: no moments survive from a start with parallel spins.", "Band gap (rVV10): 0.49 eV, indirect, from Γ to a point near k = (0, 0.25, 0.27). At their nearest, the two edges' k-points lie 0.28 Å⁻¹ apart. The least direct gap is 0.58 eV, at Γ. Here k is in the reciprocal axes of the conventional cell."]}, "run_times": {"this_calculation": ["The learned potential PET-MAD, first guess at the structure, which DFT may not use (28 atoms): 16 s on 4 vCPUs (AMD EPYC).", "VASP, rVV10 single point, 5 runs (28 atoms): from 2.2 min (8 k-points, spin-polarised, light settings) to 6.9 min (64 k-points) on 32 vCPUs, summing to 21 min.", "The learned potential PET-OMat, finite-difference Hessian to precondition DFT's relaxation, 2 runs (28 atoms): 12 to 14 s each on 4 vCPUs (Intel Xeon).", "VASP, rVV10 relaxation, 2 runs (28 atoms): 13 min (12 k-points, 7 steps) and 31 min (24 k-points, 9 steps) on 32 vCPUs.", "VASP, rVV10 single point with band energies (28 atoms, 36 k-points, bands at 92 k-points): 23 min on 32 vCPUs (Intel Xeon).", "Together these used 47 vCPU-hours."]}}